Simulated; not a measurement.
{"formula": "Co2P", "space_group": "Pnma", "property": "plasma frequency and Fermi velocity", "method": {"name": "r²SCAN", "program": "The DFT code and BoltzTraP2 26.3.1", "known_error": "In our tests on 28 metals, its plasma frequencies missed the measured ones by 13% in the median and were mostly too high, most of all in the magnets Fe and FeSn, at 1.7 and 2.6 times the measured."}, "notes": ["BoltzTraP2 interpolated the bands from 594 irreducible k-points. The sums over the Fermi surface are at 300 K, without spin–orbit coupling, averaged over magnetic domains. The plasma frequency is Drude's, unscreened. All electrons are taken to have one mean free path λ, which isn't calculated. Correlations that make electrons heavier are left out.", "These are the figures of the magnetic order that is given, and can change much with that order.", "The remaining notes are on the crystal's structure and ground state.", "A real form can lie above another if it is made at high pressure or temperature. DFT can also misrank two forms, as r²SCAN puts rutile above anatase, and hcp Co above bcc.", "r²SCAN puts the magnetic metals Cr, Fe and Co too low in energy beside many of their compounds, so one that has been made can seem unstable, most of all where that element is among its competing phases.", "r²SCAN can give a metal moments that are too large, or that the real one lacks, and can choose the wrong order."], "caution": "Some of these results are doubtful; see the notes after them.", "structure": {"cell": {"a": 5.738, "b": 3.455, "c": 6.435}, "sites": [["Co", "4c", 0.0373, 0.25, 0.1673], ["Co", "4c", 0.1397, 0.25, 0.5656], ["P", "4c", 0.2596, 0.25, 0.878]], "relaxed_in": "r²SCAN", "starting_structure": "a measured one from the Crystallography Open Database"}, "values": {"plasma_frequency_eV": 0.83, "rms_fermi_velocity_1e5_m_per_s": 1.12, "resistivity_times_mean_free_path_1e-16_ohm_m2": 85.8, "lowest_plasma_frequency_eV": 0.8, "highest_plasma_frequency_eV": 0.86, "resistivity_times_mean_free_path_along_best_axis_1e-16_ohm_m2": 80.5, "resistivity_times_mean_free_path_along_worst_axis_1e-16_ohm_m2": 90.4}, "ground_state": {"method": "r²SCAN", "program": "dft", "energy_above_hull_meV_per_atom": 50, "magnetic_order": "antiferromagnetic"}, "notes_on_the_results": {"notes": ["The plasma frequency is 0.86 eV along c, 0.82 along a and 0.80 along b, with a root mean square of 0.83. On their own k-mesh, these sums have 0.22 states per eV and atom at the Fermi level.", "The resistivity times λ is 80.5 × 10⁻¹⁶ Ω m² along a, 87.2 along c and 90.4 along b, with a harmonic mean of 85.8.", "In this method it has few carriers, whose number rests on a slight overlap of the bands, so these figures are only rough.", "The remaining notes are on the crystal's structure and ground state.", "The crystal lies 50 meV per atom above another structure of this formula, one built by analogy with a form of Rh₂P, in space group Fm-3m.", "In its magnetic order, a distortion shifts atoms by up to 0.01 Å, which is averaged out in the structure that is given."]}, "run_times": {"this_property": ["r²SCAN single point with band energies, 6 runs (24 atoms, 350 k-points, spin-polarised): from 89 s (bands at 88 k-points) to 3.3 min (bands at 320 k-points) on 16 vCPUs (AMD EPYC), summing to 15 min.", "BoltzTraP2, band interpolation and Boltzmann transport, 3 runs (24 atoms, 18 bands): from 7 s (228 irreducible k-points) to 10 s (594 irreducible k-points) on 4 vCPUs (AMD EPYC), summing to 25 s.", "Together these used 4.1 vCPU-hours."]}}